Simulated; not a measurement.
{"formula": "Ge4Se3S", "space_group": "P-1", "property": "point defect", "of": {"defect": "Ga on Ge's site", "site": ["Ge", "2i", 0.244, 0.8698, 0.3799]}, "method": {"name": "DD-RSH-CAM supercell at one k-point, with the atoms relaxed from where r²SCAN+rVV10 left them after a search in PBEsol, and corrected for its size, with r²SCAN+rVV10's changes of energy in a larger supercell of 144 atoms", "program": "VASP 6.6.1, with our DFT code for the band gap and the permittivities, and pydefect 0.10.1 for the correction", "known_error": "Seventeen donors' levels were 0.19 eV from measured ones on average, but the six deeper than 0.1 eV were 0.4 off and the worst 1.7; those tests had no larger supercell and no relaxation in the hybrid."}, "notes": ["Only the nearest neighbours are listed, so longer bonds may be left out. An element's sites are numbered in the order in which the structure lists them.", "The remaining notes are on the crystal's structure and ground state.", "The gap in r²SCAN+rVV10 is typically 20 to 30% too narrow, by our tests."], "caution": "Some of these results are doubtful; see the notes after them.", "structure": {"cell": {"a": 5.877, "b": 5.877, "c": 11.481, "alpha": 101.78, "beta": 102.24, "gamma": 100.62}, "sites": [["Ge", "2i", 0.1279, 0.2457, 0.1247], ["Ge", "2i", 0.2415, 0.6162, 0.6207], ["Ge", "2i", 0.244, 0.8698, 0.3799], ["Ge", "2i", 0.3624, 0.255, 0.8678], ["Se", "2i", 0.2074, 0.6968, 0.1511], ["Se", "2i", 0.2975, 0.8065, 0.8499], ["Se", "2i", 0.3034, 0.2988, 0.3547], ["S", "2i", 0.1889, 0.2113, 0.6501]], "relaxed_in": "r²SCAN+rVV10", "starting_structure": "an ordered model of a disordered alloy, made by putting other elements into a structure from the Materials Project or the Crystallography Open Database and relaxing it with the learned potential PET-OMat"}, "values": {"host_band_gap_eV": 1.45, "stable_charges": [1, 0, -1], "transition_levels": [{"charges": "+1/0", "above_valence_band_eV": 0.45, "below_conduction_band_eV": 1.0}, {"charges": "0/-1", "above_valence_band_eV": 0.5, "below_conduction_band_eV": 0.95}], "capture_of_a_carrier": {"charge_before": 0, "captures": "electron", "zero_phonon_line_eV": 0.95, "relaxation_energy_eV": 0.42, "mean_phonon_energy_meV": 22, "huang_rhys_factor": 18.7, "classical_barrier_to_nonradiative_capture_eV": 0.17, "emission_peak_if_radiative_eV": 0.53, "emission_width_at_300_K_eV": 0.36}}, "ground_state": {"method": "r²SCAN+rVV10", "program": "our DFT code", "energy_above_hull_meV_per_atom": 31, "magnetic_order": "none"}, "notes_on_the_results": {"notes": ["Charges from +1 to −1 were calculated, in a supercell of 64 atoms whose images lie 11.8 Å apart. There, at one mean-value k-point, away from Γ, VASP relaxed 31 defect structures with PBEsol, and then, with r²SCAN+rVV10, the best at each charge that the defect held. A relaxation stops, often at its first step in the second functional, once it is predicted to gain under 4 meV more in the first or 8 meV in the second, and that gain is counted. One that runs out of steps may have up to 50 meV left. The size correction (after Kumagai and Oba) uses a static permittivity of 17 to 22 by axis. Each of three sites of Ge had its own search through the charges. The numbers here are for the site Ge3, on which the defect costs least in r²SCAN+rVV10, to within 0.05 eV, at a charge of 0. Of the four sites that Ge has, only three were calculated.", "VASP then relaxed the perfect cell and three of the defect's structures in DD-RSH-CAM, on the same lattice but without dispersion forces. The perfect cell's atoms moved by up to 0.03 Å, which gained 0.08 eV, and the defect's structures were given the same moves beforehand. The valence-band top is the perfect cell's highest level, moved by r²SCAN's step from its k-point to the true top. The gap of 1.45 eV is DD-RSH-CAM's by our DFT code on r²SCAN's structure, plus the 0.04 eV by which relaxing widened it at the cell's k-point. DD-RSH-CAM's share of exact exchange falls from 100% at short range to 8% at long range, which is the inverse of the crystal's electronic permittivity, and is half way between at 0.4 Å.", "With r²SCAN+rVV10, VASP also relaxed the states that are stable or nearly so in a larger supercell, of 144 atoms whose images lie 15.6 Å apart, and corrected them likewise. That changed their energies by 0.00 eV at +1, +0.01 eV at 0 and −0.01 eV at −1. DD-RSH-CAM wasn't run in that cell, and its energies at those charges are given the same changes.", "As the Fermi level rises through the gap, the defect's charge goes from +1 to 0, then −1. (+1/0) lies 0.45 eV above the valence-band top and 1.00 eV below the conduction-band bottom. (0/−1) lies 0.50 eV above the valence-band top and 0.95 eV below the conduction-band bottom.", "Counting from the valence-band top, the study from r²SCAN+rVV10's energies, in HSE06's gap of 1.5 eV, has (+1/0) at 0.31 eV; (0/−1) at 0.45 eV. That puts (+1/0) 1.15 eV and (0/−1) 1.00 eV below HSE06's conduction-band bottom.", "At a charge of −1, it has 1 S at 2.62 Å, 2 Se at 2.72 to 2.75 Å and 2 Ge at 3.17 Å, where Ge had 1 S at 2.42 Å and 2 Se at 2.55 Å, and lies 0.3 Å off the site. At a charge of 0, with one unpaired electron and 38% of the atoms' spin on one Ga, it has 1 S at 2.42 Å and 2 Se at 2.55 Å, where Ge had 1 S at 2.42 Å and 2 Se at 2.55 Å. At a charge of +1, it has 1 S at 2.24 Å and 2 Se at 2.36 Å, where Ge had 1 S at 2.42 Å and 2 Se at 2.55 Å, and lies 0.9 Å off the site.", "The defect's own relaxation in DD-RSH-CAM gained 0.02 eV at +1, 0.02 eV at 0 and 0.01 eV at −1.", "At a charge of 0 the defect can capture an electron from the conduction-band bottom, which frees 0.95 eV. The atoms then move, by 3.7 amu^½ Å in mass-weighted distance, and give 0.42 eV to phonons, so the emission peaks at 0.53 eV. Of that relaxation, 0.06 eV is the correction for the cell's size, mostly for the ions' polarisation beyond it. The motion and its forces are only those within the cell. By the forces that set off that motion, the phonons' mean energy is 22 meV, and so the Huang–Rhys factor is 19. That makes the band 0.23 eV wide at half its height in the cold, and 0.36 eV at 300 K. The two states' parabolas cross 0.17 eV up, which is the classical barrier to capture without light. Any error in DD-RSH-CAM's gap passes into these energies. Stiff modes rule the phonons' mean energy, so the Huang–Rhys factor is a lower bound. This hybrid's light wasn't checked against measurement.", "The levels on the other sites are only for information, and are from r²SCAN+rVV10's energies in the first supercell, counted from HSE06's valence-band top. On Ge2 it costs as much in mid-gap, and has (+1/0) unsettled at 0.21 eV; (0/−1) at 0.50 eV. On Ge1 it costs 0.09 eV more in mid-gap, and has (+1/0) at 0.33 eV; (0/−1) at 0.52 eV.", "The charge 0 is stable by only 0.02 eV, which is within this method's error, so it may not be stable at all."]}, "run_times": {"this_property": ["Our DFT code, r²SCAN DFPT permittivity and Born charges with their ground state (16 atoms, 84 k-points, 216-point k-mesh for the density and further k-points of its own for the field's response): 14 s on one H100 GPU.", "Our DFT code, RPA@r²SCAN dielectric matrix at one q-point with its ground state (16 atoms, 2 k-points, 1,537 empty bands, 150 eV screening cutoff): 32 s on 16 vCPUs (AMD EPYC).", "Our DFT code, DD-RSH-CAM single point (16 atoms, 60 k-points): 3.9 min on 32 vCPUs (AMD EPYC).", "Our DFT code, DD-RSH-CAM's screened stand-in single point with band energies (16 atoms, 60 k-points, bands at 9 k-points): 11 min on 32 vCPUs (Intel Xeon).", "Our DFT code, r²SCAN single point (16 atoms, 32 k-points): 13 s on 4 vCPUs (AMD EPYC).", "Our DFT code, r²SCAN single point (16 atoms, 140 k-points): 18 s on 16 vCPUs (AMD EPYC).", "Our DFT code, r²SCAN single point with band energies, 3 runs (16 atoms): from 8 s (60 k-points, bands at 4 k-points) to 20 s (32 k-points, bands at 133 k-points) on 16 vCPUs (AMD EPYC), summing to 41 s.", "Our DFT code, r²SCAN single point with band energies (16 atoms, 32 k-points, bands at 15 k-points): 17 s on 4 vCPUs (AMD EPYC).", "Our DFT code, HSE06 single point with band energies (16 atoms, 60 k-points, bands at 9 k-points): 6.8 min on 32 vCPUs (AMD EPYC).", "Our DFT code, r²SCAN DFPT Γ-point phonons, permittivity and Born charges with their ground state (16 atoms, 84 k-points, 216-point k-mesh for the density and further k-points of its own for the field's response): 7.6 min on 16 vCPUs (AMD EPYC).", "pydefect, finite-size charge corrections, 46 runs: 2 to 6 s each on 4 vCPUs (AMD EPYC), summing to 2.2 min.", "Its runs, timed or not, include those on the perfect crystal, and the semilocal search for the defect's structures."]}}